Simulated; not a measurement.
{"formula": "La3Ni4P4O2", "space_group": "I4/mmm", "property": "surface energy and work function", "of": {"face": "(0 0 1)", "termination": "half a plane of O, with La at 1.27 Å beneath it as cut"}, "method": {"name": "r²SCAN on a slab", "program": "dft", "known_error": "In our r²SCAN tests, work functions were 0.2 eV too low on average and up to 0.7 (37 faces of 16 crystals), and five elements' mean surface energies within 21% of measurement; compounds' are untested."}, "notes": ["The surface stress is rough: in our test on one face of a metal, it went from 0.8 to 1.9 N/m with the mesh and the thickness.", "The cut leaves half of one plane on each side, and a face that ends in a whole plane can have very different values.", "The cut breaks 25.5 La–O (2.35 Å) bonds per nm², for the two new faces together.", "The slab is bare and stoichiometric. A learned potential (PET-OMat) chose its cut, and r²SCAN relaxed it from the crystal's own positions, with its middle held. A reconstruction may have been missed, and no other thickness was tried."], "caution": "Some of these results are doubtful; see the notes after them.", "values": {"surface_energy_J_per_m2": null, "work_function_eV": 5.0, "tensile_surface_stress_averaged_over_directions_N_per_m": 2.5, "outer_atoms_move_out_from_slab_middle_A": {"O": -0.4}}, "structure": {"cell": {"a": 3.963, "c": 27.062}, "sites": [["La", "2a", 0, 0, 0], ["La", "4e", 0, 0, 0.297], ["Ni", "8g", 0, 0.5, 0.0951], ["P", "4e", 0, 0, 0.1338], ["P", "4e", 0, 0, 0.4451], ["O", "4d", 0, 0.5, 0.25]], "relaxed_in": "r²SCAN", "starting_structure": "a calculated one from the Open Quantum Materials Database", "slab": {"atoms": 13, "thickness_A": 13.5, "surface_cell": {"a": 3.96, "b": 3.96, "gamma": 90.0}}}, "ground_state": {"method": "r²SCAN", "program": "dft", "energy_above_hull_meV_per_atom": 11, "magnetic_order": "none"}, "notes_on_the_results": {"notes": ["Relaxed in a learned potential, the crystal would itself distort in this face's cell. That may have lowered the surface energy by up to 2.93 J/m², so it isn't given as a value. The slab's free planes may have distorted too, so its other values are less sure.", "Another cut of this face, which the learned potential puts about as low or lower, wasn't calculated to the end or failed a check."]}, "run_times": {"this_property": ["The learned potential PET-OMat, first guess at the structure, which DFT may not use (13 atoms): 8 s on 4 vCPUs (Intel Xeon).", "The learned potential PET-OMat, screening and relaxations of candidate slabs, 3 runs (at most 112 atoms): from 34 s (1 face) to 2.6 min (14 faces) on 16 vCPUs (AMD EPYC), summing to 3.9 min.", "r²SCAN relaxation in a fixed cell, 2 runs (cell with vacuum, 6 steps): 67 s (13 atoms, 100 k-points) and 4.0 min (26 atoms, 49 k-points) on 4 vCPUs (Intel Xeon).", "r²SCAN relaxation in a fixed cell, 6 runs (cell with vacuum): from 27 s (13 atoms, 100 k-points, 6 steps) to 14 min (78 atoms, 20 k-points, 9 steps) on 16 vCPUs, summing to 39 min.", "r²SCAN single point, 5 runs: from 67 s (13 atoms, 196 k-points, cell with vacuum) to 3.8 min (13 atoms, 1,008 k-points) on 4 vCPUs, summing to 12 min.", "r²SCAN single point, 7 runs: from 14 s (13 atoms, 196 k-points, cell with vacuum) to 7.5 min (78 atoms, 28 k-points, cell with vacuum) on 16 vCPUs, summing to 25 min.", "Together these used 19 vCPU-hours.", "These runs were for 8 cuts of its faces together."]}}